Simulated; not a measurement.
{"formula": "Ca3MgSi2O8", "space_group": "C2/c", "property": "relaxed structure and formation energy", "method": {"name": "r²SCAN", "program": "dft", "known_error": "On oxides and halides in our tests, it missed measured formation enthalpies by 0.07 eV per atom and volumes by 1% on average. Its competing phases and elements may have used any of our builds. Put on one zero, their energies agreed within 0.13 meV per atom in nine of ten, but about one magnetic run in fifty ended in another state."}, "notes": ["The hull is built from a list of measured and predicted phases of these elements, in the same method. Most of those were relaxed by a learned potential and then loosely by DFT, which in a few left the potential's cell as it was.", "A label such as Ca1 counts that element's sites, in the structure's order.", "The formation energy is relative to fcc Ca, hcp Mg, diamond Si and O₂ molecules.", "The gap in r²SCAN is typically 20 to 30% too narrow, by our tests."], "caution": "Some of these results are doubtful; see the notes after them.", "structure": {"cell": {"a": 9.394, "b": 5.273, "c": 13.258, "beta": 91.85}, "sites": [["Ca", "4e", 0, 0.0783, 0.25], ["Ca", "8f", 0.1753, 0.4829, 0.5873], ["Mg", "4a", 0, 0, 0], ["Si", "8f", 0.1519, 0.4791, 0.8626], ["O", "8f", 0.0548, 0.3177, 0.4246], ["O", "8f", 0.0788, 0.2013, 0.8758], ["O", "8f", 0.1646, 0.4145, 0.2499], ["O", "8f", 0.1949, 0.02, 0.0747]], "relaxed_in": "r²SCAN", "before_relaxation": {"source": "a calculated one from the Open Quantum Materials Database", "space_group": "C2/c", "cell": {"a": 9.295, "b": 5.29, "c": 13.21, "beta": 91.73}, "sites": [["Ca", "4e", 0, 0.0773, 0.25], ["Ca", "8f", 0.1732, 0.4813, 0.587], ["Mg", "4a", 0, 0, 0], ["Si", "8f", 0.1533, 0.4765, 0.8616], ["O", "8f", 0.0621, 0.3118, 0.4263], ["O", "8f", 0.0672, 0.2085, 0.8735], ["O", "8f", 0.1698, 0.4093, 0.2492], ["O", "8f", 0.1928, 0.0422, 0.0743]]}}, "values": {"formation_energy_eV_per_atom": -3.254, "energy_above_hull_meV_per_atom": 18, "cohesive_energy_eV_per_atom": 6.11, "band_gap_eV": 5.77, "gap_is_direct": false, "least_direct_gap_eV": 5.83, "density_g_per_cm3": 3.33, "volume_Å3_per_atom": 11.72, "magnetic_order": "none", "dimensions_of_bonding": 3, "is_polar": false, "nearest_neighbours_Å": {"Si–O": 1.6, "Mg–O": 2.03, "Ca–O": 2.23}, "neighbours": {"Ca1": "8 O (4 at 2.33 to 2.35, 2 at 2.67 and 2 at 3.02 Å) [2 more O at 3.27 Å]", "Ca2": "8 O at 2.23 to 2.87 Å [1 more O at 3.00 Å]", "Mg": "6 O (2 at 2.03, 2 at 2.06 and 2 at 2.11 Å) [MgO₆ octahedron, angles 86 to 94°]", "Si": "4 O (1 at 1.60, 1 at 1.63 and 2 at 1.64 Å) [SiO₄ tetrahedron, angles 104 to 117°]", "O1": "1 Si at 1.64 Å, 1 Mg at 2.03 Å and 3 Ca (1 at 2.40, 1 at 2.56 and 1 at 2.67 Å)", "O2": "1 Si at 1.63 Å, 1 Mg at 2.11 Å and 3 Ca (1 at 2.33, 1 at 2.61 and 1 at 2.87 Å)", "O3": "1 Si at 1.60 Å and 2 Ca at 2.23 and 2.35 Å", "O4": "1 Si at 1.64 Å, 1 Mg at 2.06 Å and 4 Ca (3 at 2.51 to 2.66 and 1 at 3.02 Å)"}, "shortest_distances_of_other_pairs_Å": {"Ca–Si": 2.99, "Ca–Mg": 3.23, "Mg–Si": 3.45, "Ca–Ca": 3.6}, "lowest_mixture_of_other_formulas": [{"formula": "Ca2SiO4", "space_group": "Pnma", "share_of_atoms": 0.5, "formation_energy_eV_per_atom": -3.327, "structure_is_from": "the Materials Project"}, {"formula": "CaMgSiO4", "space_group": "Pnma", "share_of_atoms": 0.5, "formation_energy_eV_per_atom": -3.217, "structure_is_from": "the Materials Project"}], "energy_above_that_mixture_meV_per_atom": 18}, "measured": ["Measured on Ca3Mg(SiO4)2 (merwinite, P21/c): density 3.33 g/cm³.", "Measured on Ca3Mg(SiO4)2 (merwinite, P21/c): formation enthalpy -4536.2 kJ/mol (298.15 K).", "Measured on Ca3MgSi2O8 (merwinite, P21/c): formation enthalpy -1067.3 kcal/mol (single crystal, 298 K).", "Measured on Ca3Mg(SiO4)2 (merwinite, P21/c): formation enthalpy -4536.2 kJ/mol, or -3.3582 eV/atom (298.15 K).", "Measured: volume 11.76 Å³/atom (293 K, diffraction)."], "notes_on_the_results": {"notes": ["DFT reaches this structure both by itself and after a learned potential has taken the relaxation's first steps. No distortion of lower symmetry was looked for, except any that an order of spins or orbitals brings, so the crystal may be unstable against one.", "Through its 8 O, Ca1 shares faces with 2 Ca and 2 Mg, edges with 2 Ca and 2 Si, and corners with 6 Ca and 4 Si. Through its 8 O, Ca2 shares faces with 1 Ca and 1 Mg, edges with 4 Ca, 2 Mg and 3 Si, and corners with 7 Ca and 2 Si. Through its 6 O, Mg shares faces with 4 Ca, edges with 4 Ca, and corners with 6 Si. Through its 4 O, Si shares edges with 4 Ca, and corners with 4 Ca and 3 Mg.", "Another structure of this formula, a measured one (COD 9000285) in space group P2_1/c, lies 1 meV per atom below the crystal, which counts as a tie, and has nearly the same volume.", "The relaxed crystal is itself among the listed phases, and the Materials Project or the COD lists a sample in its space group.", "No moments survive from a start with parallel spins.", "The band gap is indirect, from the zone-boundary point k = (0.5, 0.5, 0) to Γ. The least direct gap lies at Γ. Here k is in the reciprocal axes of the conventional cell."]}, "run_times": {"relaxation_and_ground_state": ["The learned potential PET-MAD, first guess at the structure, which DFT may not use (28 atoms): 16 s on 4 vCPUs (AMD EPYC).", "r²SCAN single point, 3 runs (28 atoms): from 9 s (30 k-points, spin-polarised) to 11 s (120 k-points) on 16 vCPUs (AMD EPYC), summing to 30 s.", "r²SCAN relaxation, 2 runs (28 atoms, 6 steps): 10 s (30 k-points) and 10 s (24 k-points) on 16 vCPUs (AMD EPYC).", "r²SCAN single point with band energies, 2 runs (28 atoms, 30 k-points): 10 s (bands at 38 k-points) and 16 s (bands at 78 k-points) on 16 vCPUs (AMD EPYC).", "Together these used 21 vCPU-minutes."]}}